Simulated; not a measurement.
{"formula": "BaCoN3", "space_group": "C2/m", "property": "surface energy and band edges", "of": {"face": "(0 1 0)", "termination": "half a plane of BaCoN3, with BaCoN3 at 2.17 Å beneath it as cut"}, "method": {"name": "r²SCAN on a slab, with HSE06 for the band edges that are marked so", "program": "dft"}, "notes": ["The cut leaves half of one plane on each side, and a face that ends in a whole plane can have very different values.", "The cut breaks 9.2 Ba–N (2.76 to 2.99 Å) bonds per nm², for the two new faces together.", "The slab is bare and stoichiometric. A learned potential (PET-OMat) chose its cut and starting positions, from which r²SCAN relaxed it, with its middle held.", "The remaining notes are on the crystal's structure and ground state.", "r²SCAN can choose the wrong magnetic order, or give one to a crystal that really has none."], "caution": "Some of these results are doubtful; see the notes after them.", "structure": {"cell": {"a": 11.486, "b": 4.349, "c": 7.682, "beta": 100.87}, "sites": [["Ba", "4i", 0.1762, 0, 0.2788], ["Co", "4i", 0.4651, 0, 0.3585], ["N", "4i", 0.3541, 0, 0.993], ["N", "4i", 0.3803, 0, 0.533], ["N", "4i", 0.4032, 0, 0.1402]], "relaxed_in": "r²SCAN", "starting_structure": "a calculated one from the Open Quantum Materials Database", "slab": {"atoms": 160, "thickness_A": 17.4, "surface_cell": {"a": 7.68, "b": 22.81, "gamma": 81.6}}}, "values": {"surface_energy_J_per_m2": null, "ionisation_energy_eV": null, "electron_affinity_eV": null}, "ground_state": {"method": "r²SCAN", "program": "dft", "energy_above_hull_meV_per_atom": 0, "magnetic_order": "antiferromagnetic"}, "notes_on_the_results": {"notes": ["The slab, or the cell that it's set against, may not have kept the crystal's state of spins and orbitals, since the slab has under a quarter of that cell's gap. So its figures are unreliable, and none is given as a value.", "The remaining notes are on the crystal's structure and ground state.", "Without a U, the gap in r²SCAN of a compound with moments on an open d shell can be several times too narrow."], "on_the_method": {"known_error": "None applies, since it gives no value."}}, "run_times": {"this_property": ["The learned potential PET-OMat, first guess at the structure, which DFT may not use (20 atoms): 10 s on 4 vCPUs (AMD EPYC).", "The learned potential PET-OMat, screening and relaxations of candidate slabs, 4 runs: from 7 s (at most 96 atoms) to 7.2 min (at most 96 atoms, 12 faces) on 16 vCPUs, summing to 13 min.", "r²SCAN relaxation in a fixed cell, 10 runs (spin-polarised, cell with vacuum): from 42 s (40 atoms, 12 k-points, 6 steps) to 9.8 min (100 atoms, 3 k-points, 12 steps) on 16 vCPUs, summing to 30 min.", "r²SCAN single point, 18 runs (spin-polarised): from 9 s (20 atoms, 100 k-points) to 12 min (160 atoms, 8 k-points, cell with vacuum) on 16 vCPUs, summing to 42 min.", "r²SCAN single point with band energies, 7 runs (spin-polarised): from 6 s (20 atoms, 24 k-points, bands at 1 k-point) to 17 min (160 atoms, 8 k-points, bands at 11 k-points, cell with vacuum) on 16 vCPUs (Intel Xeon), summing to 39 min.", "HSE06 single point with band energies (20 atoms, 24 k-points, bands at 5 k-points, spin-polarised): 27 s on 16 vCPUs (AMD EPYC).", "HSE06 single point, 5 runs (spin-polarised, cell with vacuum): from 90 s (40 atoms, 6 k-points) to 17 min (100 atoms, 3 k-points) on 16 vCPUs, summing to 37 min.", "Together these used 43 vCPU-hours.", "These runs were for 5 cuts of its faces together."]}}